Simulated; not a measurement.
{"formula": "VIr2Zn2", "space_group": "Cmmm", "property": "relaxed structure and formation energy", "method": {"name": "r²SCAN", "program": "dft", "known_error": "On magnetic metals in our tests, it missed measured formation enthalpies by 0.08 eV per atom and volumes by 2% on average. Its competing phases and elements may have used any of our builds. Put on one zero, their energies agreed within 0.13 meV per atom in nine of ten, but about one magnetic run in fifty ended in another state."}, "notes": ["A learned potential took the relaxation's first steps, and DFT finished it. No distortion of lower symmetry was looked for, except any that an order of spins or orbitals brings, so the crystal may be unstable against one.", "The values with spin–orbit coupling rest on a further run, with no atom moved and the spins started along c. All the others leave it out.", "The hull is built from a list of measured and predicted phases of these elements, in the same method. Most of those were relaxed by a learned potential and then loosely by DFT, which in a few left the potential's cell as it was.", "In our tests the cohesive energies of 22 transition metals missed by 0.4 eV per atom on average, and a compound carries its elements' errors in proportion.", "The states at the Fermi level are averaged over about 0.1 eV.", "The formation energy is relative to bcc V, fcc Ir and hcp Zn.", "Our list of phases has no other structure of this formula, so none was compared.", "r²SCAN can give a metal moments that are too large, or that the real one lacks, and can choose the wrong order."], "caution": "Some of these results are doubtful; see the notes after them.", "values": {"formation_energy_eV_per_atom": -0.364, "energy_above_hull_meV_per_atom": 65, "cohesive_energy_eV_per_atom": 4.74, "band_gap_eV": 0.0, "states_at_fermi_level_per_eV_per_atom": 0.51, "unenhanced_sommerfeld_coefficient_mJ_per_K2_per_mol_of_atoms": 1.2, "density_g_per_cm3": 13.07, "volume_Å3_per_atom": 14.39, "magnetic_order": "antiferromagnetic", "kind_of_order_is_decided_in_this_method": false, "net_moment_μB_per_formula_unit": 0.0, "formation_energy_with_spin_orbit_eV_per_atom": -0.355, "band_gap_with_spin_orbit_eV": 0.0, "states_at_fermi_level_with_spin_orbit_per_eV_per_atom": 0.52, "dimensions_of_bonding": 3, "is_polar": false, "nearest_neighbours_Å": {"V–Ir": 2.59, "Zn–Zn": 2.63}, "neighbours": {"V": "8 Ir at 2.59 Å and 4 V (2 at 2.80 and 2 at 2.84 Å) [cuboctahedron]", "Ir": "4 V at 2.59 Å, 4 Zn at 2.65 Å and 4 Ir (2 at 2.80 and 2 at 2.84 Å) [cuboctahedron]", "Zn": "6 Zn (2 at 2.63, 2 at 2.80 and 2 at 2.84 Å) and 4 Ir at 2.65 Å"}, "shortest_distances_of_other_pairs_Å": {"V–Zn": 3.41}, "lowest_mixture_of_other_formulas": [{"formula": "Ir4Zn9", "space_group": "I4/mmm", "share_of_atoms": 0.578, "formation_energy_eV_per_atom": -0.305, "structure_is_from": "our own calculations"}, {"formula": "VIr", "space_group": "Cmmm", "share_of_atoms": 0.378, "formation_energy_eV_per_atom": -0.605, "structure_is_from": "the Materials Project"}, {"formula": "VIr3", "space_group": "P6_3/mmc", "share_of_atoms": 0.044, "formation_energy_eV_per_atom": -0.554, "structure_is_from": "the Materials Project"}], "energy_above_that_mixture_meV_per_atom": 65}, "structure": {"cell": {"a": 2.799, "b": 18.086, "c": 2.842}, "sites": [["V", "2a", 0, 0, 0], ["Ir", "4j", 0, 0.4082, 0.5], ["Zn", "4i", 0, 0.1886, 0]], "relaxed_in": "r²SCAN", "before_relaxation": {"source": "a calculated one from the Alexandria database", "space_group": "Cmmm", "cell": {"a": 2.803, "b": 18.544, "c": 2.841}, "sites": [["V", "2a", 0, 0, 0], ["Ir", "4j", 0, 0.409, 0.5], ["Zn", "4i", 0, 0.1888, 0]]}}, "notes_on_the_results": {"notes": ["In a separate calculation of its elastic constants at 0 K, a strain lowered the structure's energy, so it came out mechanically unstable. These values are for it undistorted.", "The VIr₃ in the mixture lies 19 meV per atom below a measured form, which is in space group Pm-3m (COD 1538096).", "The magnetic order is undecided, since the lowest states are too close to rank with confidence."]}, "run_times": {"relaxation_and_ground_state": ["The learned potential PET-OMat, first guess at the structure, which DFT may not use (5 atoms): 6 s on 4 vCPUs (AMD EPYC).", "r²SCAN single point, 11 runs: from 9 s (5 atoms, 120 k-points, spin-polarised) to 37 s (10 atoms, 320 k-points, spin-polarised, light settings) on 4 vCPUs (AMD EPYC), summing to 3.6 min.", "r²SCAN single point, 4 runs (spin-polarised): from 14 s (10 atoms, 720 k-points) to 40 s (20 atoms, 360 k-points) on 16 vCPUs (AMD EPYC), summing to 1.8 min.", "r²SCAN relaxation, 4 runs (spin-polarised): from 10 s (5 atoms, 640 k-points, 6 steps) to 36 s (20 atoms, 140 k-points, 6 steps) on 16 vCPUs (AMD EPYC), summing to 87 s.", "r²SCAN single point, 3 runs (spin-polarised, light settings): from 20 s (10 atoms, 280 k-points) to 81 s (20 atoms, 240 k-points) on 16 vCPUs (AMD EPYC), summing to 2.5 min.", "r²SCAN single point (10 atoms, 270 k-points, spin-polarised, light settings): 38 s on 4 vCPUs (AMD EPYC).", "r²SCAN single point with band energies (10 atoms, 720 k-points, bands at 310 k-points, spin-polarised): 31 s on 16 vCPUs (AMD EPYC).", "r²SCAN single point with density of states (10 atoms, 162 k-points, 1,296-point k-mesh for the density of states, spin-polarised): 21 s on 16 vCPUs (AMD EPYC).", "r²SCAN+SOC single point with density of states (10 atoms, 162 k-points, 1,296-point k-mesh for the density of states): 53 s on 16 vCPUs (AMD EPYC).", "Together these used 2.3 vCPU-hours."]}}